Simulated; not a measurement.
{"formula": "Sr2(NO3)(OH)3", "space_group": "P-62m", "property": "point defect", "of": {"defect": "Pm on Sr's site"}, "method": {"name": "r²SCAN supercell at one k-point, searched from several starting structures in PBEsol, corrected for its size, and set against HSE06's band edges, with the 4f electrons of Pm held in the core, as many as Pm³⁺ has", "program": "VASP 6.6.1, with our DFT code for the band edges and the permittivity, and pydefect 0.10.1 for the correction", "known_error": "This sort of defect wasn't checked systematically, but donors' levels deeper than 0.1 eV were 0.4 eV from measured ones on average, and anion vacancies' 0.6 eV; any level at which the 4f shell of Pm gains or loses an electron is missing, and so is any charge that needs one; formation energies were 0.5 eV off for Schottky and Frenkel pairs, nearly all in halides, and a like calculation of neutral oxygen vacancies was 0.8 eV off."}, "notes": ["Charges from +1 to −1 were calculated, in a supercell of 72 atoms whose images lie 9.7 Å apart. There, at one mean-value k-point, away from Γ, VASP relaxed ten defect structures with PBEsol, and then, with r²SCAN, the best at each charge that the defect held. A relaxation stops, often at its first step in the second functional, once it is predicted to gain under 4 meV more in the first or 8 meV in the second, and that gain is counted. One that runs out of steps may have up to 50 meV left. The size correction (after Kumagai and Oba) uses a static permittivity of 7.8 to 8.8 by axis.", "The remaining notes are on the crystal's structure and ground state.", "The gap in r²SCAN is typically 20 to 30% too narrow, by our tests."], "caution": "Some of these results are doubtful; see the notes after them.", "values": {"host_band_gap_eV": 4.74, "stable_charges": [1, 0], "further_charges_may_be_stable": true, "transition_levels": [{"charges": "+1/0", "above_valence_band_eV": null, "below_conduction_band_eV": null}], "formation_energy_with_fermi_level_at_valence_band_top_eV": {"+1": -1.96, "0": null}, "formation_energy_with_fermi_level_in_mid_gap_eV": 0.41, "growth_for_these_energies": {"chemical_potentials_from_elements_at_0_K_eV": {"Pm": -8.28, "Sr": -5.34}, "in_equilibrium_with": ["N₂ gas at 1000 K and 1 bar", "solid Sr(OH)₂ from the Materials Project", "solid Pm₂O₃ from the Materials Project", "solid SrO from the Materials Project"]}, "unpaired_electrons_outside_4f_shells": {"+1": 0, "0": 1}}, "structure": {"cell": {"a": 6.596, "c": 3.555}, "sites": [["Sr", "2c", "1/3", "2/3", 0], ["N", "1a", 0, 0, 0], ["H", "3g", 0.3082, 0, 0.5], ["O", "3f", 0.8102, 0, 0], ["O", "3g", 0.4543, 0, 0.5]], "relaxed_in": "r²SCAN", "starting_structure": "a measured one from the Crystallography Open Database"}, "ground_state": {"method": "r²SCAN", "program": "our DFT code", "energy_above_hull_meV_per_atom": 0, "magnetic_order": "none"}, "notes_on_the_results": {"notes": ["Aligned by the mean electrostatic potential, HSE06's valence-band top lies 0.85 eV below r²SCAN's, and its conduction-band bottom 0.59 eV above r²SCAN's, whose gap is 3.30 eV with the supercell's settings. Unless it is said below, a deep level stays put while those edges move, so its depth changes by that edge's shift.", "It isn't known whether the defect can turn negative.", "At a charge of +1, it has 9 O at 2.46 to 2.75 Å and 6 H at 2.83 Å, where Sr had 9 O at 2.62 to 2.80 Å and 6 H at 2.90 Å. At a charge of 0 the defect has the localised electron. 35% of its orbital is on one N, with 60% in all on three O nearby. The N's 3 bonds to O, of 1.26 Å, lengthen by 0.07 Å. The N moves 0.26 Å out of the plane of those three.", "By these energies the crystal can't form from H₂, N₂ and O₂ at 1000 K and 1 bar (−0.71 eV for H, −1.03 eV for N and −1.10 eV for O), so the growth that needs the least of those gases is taken, whether or not it is the best.", "The following capture's numbers are only for information, and aren't settled, since the energy of one of its two charges isn't. At a charge of 0 the defect can capture a hole from the valence-band top, which frees 3.06 eV. The atoms then move, by 2.3 amu^½ Å in mass-weighted distance, and give 1.81 eV to phonons, so the emission peaks at 1.25 eV. Of that relaxation, 0.41 eV is the correction for the cell's size, mostly for the ions' polarisation beyond it. The motion and its forces are only those within the cell. By the forces that set off that motion, the phonons' mean energy is 95 meV, and so the Huang–Rhys factor is 19. That makes the band 0.97 eV wide at half its height in the cold, and 1.00 eV at 300 K. The two states' parabolas cross 0.22 eV up, which is the classical barrier to capture without light. Any error in HSE06's gap passes into these energies.", "The 4f electrons of Pm are held in the core, so any band edge, level or trapping that they would bring is left out. At a charge of −1 the extra electrons spread widely from each of the search's usual starting structures that settled in PBEsol, whose conduction band lies too low. So four distorted starting structures were relaxed again at a k-point where that band lies 0.13 eV higher. None gave a settled structure with those electrons localised in the gap. A DX centre isn't ruled out.", "At a charge of 0 the electron is loosely trapped. In our tests such ones came out up to 1.1 eV deeper than in HSE06, so that charge's energy and levels aren't settled.", "These numbers aren't settled, and are only for information. With the Fermi level at the valence-band top, the formation energy came out at 1.10 eV at a charge of 0. A localised carrier's energy is from an orbital of the distorted cell without it, and moves with its band edge from r²SCAN to HSE06. Counted from the valence-band top, the runs put the level (+1/0) at 3.06 eV.", "With the Fermi level less than 1.96 eV above the valence-band top its energy is below zero, so it would form until it had pushed the Fermi level back.", "Only the nearest neighbours are listed, so longer bonds may be left out. HSE06 often makes so wide a gap too narrow, by a few tenths of an eV or, in the widest, by over 2 eV, so levels may lie further from one edge or both than is given, and one just inside the true gap may be missed. The edges' error also passes into the formation energies of charged states, and of those with a shallow or localised carrier."]}, "run_times": {"this_property": ["Our DFT code, r²SCAN single point (12 atoms, 112 k-points): 6 s on 4 vCPUs (AMD EPYC).", "Our DFT code, HSE06 single point with band energies (12 atoms, 54 k-points, bands at 2 k-points): 23 s on 16 vCPUs (AMD EPYC).", "Our DFT code, r²SCAN single point with band energies (12 atoms, 200 k-points, bands at 4 k-points): 7 s on 4 vCPUs (AMD EPYC).", "Our DFT code, r²SCAN DFPT Γ-point phonons, permittivity and Born charges with their ground state (12 atoms, 112 k-points, further k-points of its own for the field's response): 17 s on 16 vCPUs (AMD EPYC).", "pydefect, finite-size charge corrections, 13 runs: 2 to 7 s each on 4 vCPUs, summing to 39 s.", "Its runs, timed or not, include those on the perfect crystal, and any on an element, but not those behind its hull of competing phases."]}}